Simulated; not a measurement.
{"formula": "La4CuAl3O12", "space_group": "Im-3m", "property": "magnetic ordering temperature, exchange couplings and magnons", "method": {"name": "r²SCAN fit to collinear orders' energies, with a classical Monte Carlo", "program": "The DFT code and UppASD 6.0.2", "known_error": "Our tests had too few crystals with such spins to give its error."}, "notes": ["These values belong to the calculated collinear order, which may well not be the real one, and another order would have others.", "The couplings are from the energies of collinear orders, with the relaxed crystal held. 4 runs were made, in cells of up to 40 atoms. The k-meshes have 27 to 32 points.", "They are fitted to E = −Σ J e·e over pairs of unit vectors, so a positive J favours parallel spins. There are 2 couplings, out to 7.6 Å, which take in those of longer bonds. They have as many terms as there are energies, so nothing tests the fit.", "This fit gave KCuF₃ five times its measured temperature, so with spins on Cu its temperatures may be far too high.", "The model leaves out anisotropy, which can hold a collinear order against a small gain.", "The Curie–Weiss temperature is much rougher than an ordering temperature, and can have the wrong sign where couplings compete.", "A coupling's neighbours are the number of such pairs that an atom of its first site has, on average.", "With the same couplings, quantum spins S would have mean-field and Curie–Weiss temperatures (S + 1)/S times as large as these classical ones.", "The remaining notes are on the crystal's structure and ground state.", "r²SCAN can choose the wrong magnetic order, or give one to a crystal that really has none."], "caution": "Some of these results are doubtful; see the notes after them.", "values": {"neel_temperature_K": null, "mean_field_temperature_K": null, "curie_weiss_temperature_K": -8.0, "model_keeps_the_order": false, "magnon_bandwidth_meV": null, "mean_spins_with_what_they_induce_μB": {"Cu": 2.0}, "chief_couplings": [{"pair": "Cu–Cu", "distance_Å": 6.59, "neighbours": 8, "spins": "half opposed", "J_meV": -0.05}, {"pair": "Cu–Cu", "distance_Å": 7.61, "neighbours": 6, "spins": "67% opposed", "J_meV": -0.28}]}, "structure": {"cell": {"a": 7.61}, "sites": [["La", "8c", 0.25, 0.25, 0.25], ["Cu", "2a", 0, 0, 0], ["Al", "6b", 0, 0.5, 0.5], ["O", "12d", 0.25, 0, 0.5], ["O", "12e", 0.255, 0, 0]], "relaxed_in": "r²SCAN", "starting_structure": "a calculated one from the Alexandria database"}, "ground_state": {"method": "r²SCAN", "program": "dft", "energy_above_hull_meV_per_atom": 37, "magnetic_order": "antiferromagnetic"}, "notes_on_the_results": {"notes": ["All of one atom's couplings add up to: Cu +0.55 meV. In such a sum each counts as positive where it favours this order. In the model, parallel spins lie 1.3 meV per spin above this order, with the structure held.", "Cooled in UppASD, the model ends in a spiral or canted state, 0.55 meV per spin below this order. That gain is 66.7% of the cooled state's energy. In that state the Cu–Cu pairs at 6.59 Å that are opposed in this order have a mean cosine of 0.00, and the Cu–Cu pairs at 7.61 Å that are parallel in this order have a mean cosine of −1.00.", "In a classical Monte Carlo (UppASD) the cooled state orders at 4.6 K, against 6.4 K in mean field. Since that state isn't the collinear order that was calculated, neither of its temperatures is given as a value.", "The remaining notes are on the crystal's structure and ground state.", "Without a U, the gap in r²SCAN of a compound with moments on an open d shell can be several times too narrow."]}, "run_times": {"this_property": ["r²SCAN single point, 2 runs (40 atoms, 32 k-points, spin-polarised): 11 to 14 s each on 16 vCPUs (AMD EPYC).", "r²SCAN single point, 2 runs (40 atoms, 3×3×3 k-mesh, spin-polarised): 20 to 21 s each on 4 vCPUs (AMD EPYC).", "UppASD, classical Heisenberg Monte Carlo temperature scan with the model's ground state (2 spins and 14 couplings per cell, supercells of some thousands of spins): 24 s on 16 vCPUs (Intel Xeon).", "Together these used 16 vCPU-minutes."]}}